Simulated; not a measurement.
{"formula": "Y3MnO6", "space_group": "Cmc2_1", "property": "lattice thermal conductivity", "of": {"temperature_K": 600}, "method": {"name": "the phonons' Boltzmann equation with three-phonon, four-phonon and isotope scattering but none by spins, and wave-like tunnelling between branches, on forces from r²SCAN+U", "program": "The DFT code, phono3py 4.13 and FourPhonon 1.3, with our own scripts for the force constants", "known_error": "In our test of r²SCAN near 300 K on 7 crystals with such strongly damped phonons, it was typically a factor of 1.4 from the measured value, and mostly too low. None of those was a metal or a magnet, or held hydrogen."}, "notes": ["The crystal is taken as perfectly ordered, and any mixing of its elements on one kind of site, as in a solid solution, would usually lower the conductivity, and greatly if their masses differ widely.", "The conductivity is a mean over directions, for the perfect lattice as it is at 0 K, whether or not that survives to this temperature.", "The force constants were fitted to the forces in 70 randomly displaced supercells, with Born charges found by perturbation theory with PBEsol+U, on the crystal as relaxed in that, with a U of 3.9 eV on Mn.", "The forces are those of the antiferromagnetic state that was calculated, at 0 K. Heat that the spins carry is left out, and so is their scattering of phonons. That scattering would lower the lattice's part, above all where the spins are disordered. In our test at 300 K, MnF₂, MnO and MnTe, and NiO and Fe₂O₃ with a U, came out at 0.7 to 1.4 times their measured conductivities, but Cr₂O₃ at 3.4 times.", "The strongest bonds set the cubic forces' share, which says little of a loosely held atom.", "The carriers' medians are weighted by the heat that each mode carries, and that of the free path needn't be the product of the other two. These medians follow whichever modes still carry the heat, so more scattering can raise them.", "Branches are counted from the lowest at each wavevector.", "The phonons' mesh has 450 wavevectors, and a listed mode's share of the heat is that of all its equivalent wavevectors together. The modes nearest Γ also stand for the longer waves that the mesh misses, so their shares, and those of the lowest frequencies, depend on the mesh. The four-phonon rates are sampled at random, so the lifetime and share of a mode that is scattered mostly that way can be far off.", "Tunnelling between branches is in the conductivity, and is left out of the shares of the heat and of the medians.", "An element's sites are numbered in the order in which the structure lists them.", "The heat capacity and the diffusivity too are the vibrations' alone.", "Wavevectors q are in the reciprocal axes of the conventional cell. After ≡ comes the shortest equivalent one.", "The remaining notes are on the crystal's structure and ground state.", "In our tests on oxides, the gap in r²SCAN with a U missed measured ones by 0.5 eV on average, and was about as often too wide as too narrow.", "r²SCAN+U can choose the wrong magnetic order, or give one to a crystal that really has none."], "caution": "Some of these results are doubtful; see the notes after them.", "values": {"conductivity_W_per_m_K": 2.1, "conductivity_by_axis_W_per_m_K": {"a": 2.0, "b": 1.8, "c": 2.6}, "isotopically_pure_conductivity_W_per_m_K": 2.1, "conductivity_in_100_nm_grains_W_per_m_K": 1.8, "conductivity_by_axis_within_one_100_nm_grain_W_per_m_K": {"a": 1.7, "b": 1.6, "c": 2.2}, "frequency_below_which_heat_is_carried_in_100_nm_grains_cm-1": {"50%": 68, "90%": 350}, "percent_of_heat_by_the_lowest_three_branches_in_100_nm_grains": 65, "lattice_thermal_diffusivity_mm2_per_s": 0.71, "isochoric_heat_capacity_MJ_per_m3_K": 2.99, "heat_carriers": {"median_free_path_nm": 16, "median_speed_km_per_s": 3.4, "median_lifetime_ps": 3.7, "percent_of_heat_capacity_that_carries_half_the_heat": 0.3}, "frequency_below_which_heat_is_carried_cm-1": {"50%": 59, "90%": 269}, "percent_of_heat_by_frequency_cm-1": {"0 to 50": 39, "50 to 100": 34, "100 to 150": 9, "150 to 200": 5, "200 to 250": 2, "250 to 300": 2, "300 to 350": 1, "350 to 400": 2, "400 to 450": 2, "over 450": 4}, "percent_of_heat_by_branch": {"1": 14, "2": 34, "3": 24, "4": 5, "5": 1, "6": 1, "7 to 60": 20}, "modes_that_carry_the_most_heat": [{"branch": 2, "at": "q = (0, 1/5, 1/9)", "equivalent_wavevectors": 4, "frequency_cm-1": 42, "speed_km_per_s": 4.4, "lifetime_ps": 17, "percent_of_heat": 5.4}, {"branch": 3, "at": "q = (0, 0, 1/9)", "equivalent_wavevectors": 2, "frequency_cm-1": 53, "speed_km_per_s": 7.5, "lifetime_ps": 9.6, "percent_of_heat": 5.4}, {"branch": 3, "at": "q = (1/5, 0, 0)", "equivalent_wavevectors": 2, "frequency_cm-1": 50, "speed_km_per_s": 6.5, "lifetime_ps": 9.9, "percent_of_heat": 4.7}, {"branch": 3, "at": "q = (0, 1/5, 0)", "equivalent_wavevectors": 2, "frequency_cm-1": 44, "speed_km_per_s": 7.0, "lifetime_ps": 8.2, "percent_of_heat": 3.5}, {"branch": 3, "at": "q = (1/5, 0, 1/9)", "equivalent_wavevectors": 4, "frequency_cm-1": 68, "speed_km_per_s": 6.5, "lifetime_ps": 4.4, "percent_of_heat": 3.2}, {"branch": 2, "at": "q = (1/5, 0, 0)", "equivalent_wavevectors": 2, "frequency_cm-1": 26, "speed_km_per_s": 3.5, "lifetime_ps": 23, "percent_of_heat": 3.2}, {"branch": 2, "at": "q = (1/5, 0, 1/9)", "equivalent_wavevectors": 4, "frequency_cm-1": 41, "speed_km_per_s": 3.8, "lifetime_ps": 11, "percent_of_heat": 3.0}, {"branch": 2, "at": "q = (1/5, 1/5, 0)", "equivalent_wavevectors": 4, "frequency_cm-1": 37, "speed_km_per_s": 3.7, "lifetime_ps": 12, "percent_of_heat": 2.9}], "heat_capacity_weighted_anharmonic_linewidth_percent_of_frequency": 7.1, "cubic_forces_at_classical_thermal_displacements_percent_of_harmonic": 21, "four_phonon_percent_of_heat_carrying_phonons_scattering": 18, "tunnelling_percent_of_conductivity": 38}, "structure": {"cell": {"a": 8.972, "b": 10.801, "c": 5.384}, "sites": [["Y", "4a", 0, 0.105, 0], ["Y", "8b", 0.2058, 0.3832, 0.0557], ["Mn", "4a", 0, 0.3571, 0.5654], ["O", "4a", 0, 0.2796, 0.2575], ["O", "4a", 0, 0.4801, 0.8429], ["O", "8b", 0.1497, 0.253, 0.7452], ["O", "8b", 0.1581, 0.0144, 0.2789]], "relaxed_in": "r²SCAN+U (U = 1.7 eV on Mn)", "starting_structure": "a guess, made by putting other elements into a known structure and scaling its cell"}, "ground_state": {"method": "r²SCAN+U", "program": "dft", "energy_above_hull_meV_per_atom": 80, "magnetic_order": "antiferromagnetic"}, "notes_on_the_results": {"notes": ["The conductivity would be 15% higher without four-phonon scattering, and unchanged in the relaxation-time approximation.", "Our own correction for the longest sound waves, which phono3py's mesh samples poorly, gives 11% of the conductivity.", "The grains' walls are taken to scatter every phonon. The conductivity in grains includes 0.82 W/(m K) of tunnelling, which was calculated again with the walls' scattering added to the modes' widths. The values by axis within one grain include tunnelling.", "Tunnelling isn't calculated again for the mean values without four-phonon scattering and with one isotope of each element, but is held at 0.82 W/(m K).", "By the fitted force constants, the lowest optical mode at Γ is 89 cm⁻¹, with 44% of its kinetic energy on Y (41% on Y2), 37% on O (17% on O2) and 19% on Mn; and the lowest mode of the waves that double the cell, at the zone-boundary point q = (1, 0, 0) ≡ (0, 1, 0), is 49 cm⁻¹, with 63% of its kinetic energy on Y (63% on Y2), 23% on O (13% on O2) and 14% on Mn. A mode can be low because its atoms are heavy, so these shares needn't show which atom is held most loosely.", "At 600 K its phonons are strongly damped. Heat then also shifts their frequencies, which is left out, and can change the value by a third or more.", "A separate calculation of its harmonic spectrum, by frozen waves, found no imaginary mode at its own wavevectors.", "The remaining notes are on the crystal's structure and ground state.", "The crystal's relaxation moved far from the starting structure.", "In rougher runs, whose k-points may differ, another magnetic order lies only 3.0 meV per Mn above the one that is given, and has a gap in r²SCAN+U that is about 0.4 eV narrower."]}, "run_times": {"this_property": ["Drawing of randomly displaced supercells: 2 s on 4 vCPUs (AMD EPYC).", "r²SCAN+U single point, 74 runs (spin-polarised): from 12 s (60 atoms, 6 k-points) to 3.0 min (100 atoms, 2×2×2 k-mesh) on 16 vCPUs, summing to 56 min.", "PBEsol+U single point, 4 runs (20 atoms, spin-polarised): from 9 s (24 k-points, light settings) to 36 s (48 k-points) on 4 vCPUs, summing to 74 s.", "PBEsol+U single point (20 atoms, 180 k-points, spin-polarised): 33 s on 16 vCPUs (Intel Xeon).", "PBEsol+U search for the lowest filling of the orbitals, 2 runs (20 atoms, spin-polarised, light settings): 6 s (8 k-points) and 16 s (3×3×3 k-mesh) on 4 vCPUs (AMD EPYC).", "PBEsol+U relaxation (20 atoms, 48 k-points, spin-polarised, 6 steps): 26 s on 16 vCPUs (Intel Xeon).", "PBEsol+U single point with band energies, 2 runs (20 atoms, 180 k-points, spin-polarised): 14 s (bands at 27 k-points) and 63 s (bands at 94 k-points) on 16 vCPUs.", "PBEsol+U DFPT permittivity and Born charges with their ground state (20 atoms, 90 k-points, further k-points of its own for the field's response, spin-polarised): 90 s on 16 vCPUs (Intel Xeon).", "phono3py and FourPhonon, phonon Boltzmann transport with three-phonon scattering and randomly sampled four-phonon processes, after a fit of force constants to given forces (20 atoms, 450 three-phonon q-points): 5.6 min on 16 vCPUs (AMD EPYC).", "Together these used 18 vCPU-hours."]}}